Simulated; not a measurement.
{"step": "Si(CH3)3* → Si(CH3)2* + CH3*", "face": "Ir(111)", "about": "Part of a network of reactions for the thermal atomic layer deposition of Ir on itself. The slab was cut from the crystal at rev-vdW-DF2's lattice (a = 3.859 Å), and is 11.1 Å thick, with its lowest 67% of atoms held. In rev-vdW-DF2's tests of this slab with Cl, CO and an adatom, a finer k-mesh than the energies' moved an energy of adsorption by up to 0.02 eV (1.0%), a wider cell (where the site was the same) by 0.05 eV (2.3%), and more held layers by 0.06 eV (2.9%), where the percentages are of those energies' mean size.", "method": "Plane-wave PAW DFT in our DFT code. rev-vdW-DF2 made the structures and vibrations, from starts that learned potentials proposed, and r²SCAN+rVV10, optB88-vdW and RPBE are single points on those structures. optB88-vdW is close kin to rev-vdW-DF2, so their agreement shows little, and RPBE has no dispersion, so it binds large fragments too weakly. A star marks what is adsorbed. Each fragment is alone in its cell on a clean face, where a film that grows is crowded and rough. Energies are electronic, with no zero-point energy unless they say so. The slab is Ir96, with its lowest 64 atoms held, in a cell of 1.03 nm² by 27.5 Å, with a dipole correction. Its k-mesh is 2×2 shifted for structures and 3×3 shifted for energies, which are extrapolated from a Gaussian smearing of 0.2 eV. Each energy had a search for lower electronic states. rev-vdW-DF2's also tested for a magnet, and the other methods have spin only where it found one. Wavenumbers are with the slab held still, so by the reduced mass the stretch of a bond to one of its atoms is too low, by up to about half where that atom is much the lighter. Reactants and products are each at their lowest found, and apart, from runs that aren't among those timed here. Atoms count as bonded within 1.22 times the sum of their covalent radii plus 0.1 Å, and hollows of different stacking aren't told apart.", "search": "The learned potential PET-MAD began 18 scans and 40 guesses with the bonds half made, and refined the lowest, which it also tried at 24 other places. Another learned potential climbed from 32 copies of the lowest tops. DFT tried 1 of the lowest paths, and a lower one may exist. Moves between sites and conformers are taken to be faster than the step. One calculator jumped between all these structures, which is the likely cause of any warning on its trajectory's energy.", "known_errors": ["Against 15 barriers of small molecules on Ru, Rh, Ir and NiAl, derived from measurements (three are those of functionals that match molecular beams, one of them RPBE), the mean absolute error was 0.41 eV (46% of the mean size) in rev-vdW-DF2, 0.50 (55%) in r²SCAN+rVV10, 0.35 (39%) in optB88-vdW and 0.16 (18%) in RPBE. On average rev-vdW-DF2 put the 7 from the gas 0.56 eV (77%) too low, the 5 splittings on the surface 0.29 eV (31%) too low and the 3 recombinations 0.28 eV (22%) too high. In rev-vdW-DF2, 29 differences between them of over 0.2 eV (0.87 on average) were 58% off, and 86% had the right sign. So rev-vdW-DF2 missed our pass mark (0.2 eV and 25%, with differences under 50% off and 85% right in sign). RPBE met it. Trends between faces are barely tested. No measured case had a halogen, a precursor or a large ligand, or was on Mo or a silicide.", "A random 162 steps were searched again on PET-MAD alone, about three times as hard and from another seed. In rev-vdW-DF2 its top was over 0.1 eV lower (about 14% of a typical barrier) in 24, and that much higher in 11. Only 10 of the lower ones were converged saddles that lead to the products, and those were at most 0.5 eV lower.", "As a test of the program alone, VASP made r²SCAN+rVV10 single points on the same structures for 1099 steps of smaller fragments without spin. Its barriers differed from our DFT code's by a mean 0.004 eV (0.6% of their mean size), and by at most 0.03."], "outcome": "The top is a saddle that was converged on DFT's forces, with a negative curvature along its mode. DFT relaxations from its two sides gave the structures before and after it. Those could stop at 0.05 eV/Å, so either may be a shelf and no true minimum.", "top_above_the_reactants_eV": {"rev-vdW-DF2": 0.27, "r²SCAN+rVV10": 0.2, "optB88-vdW": 0.39, "RPBE": 0.45, "range": "0.25 eV, 76% of their mean size (0.19 eV without RPBE)"}, "reaction_energy_eV": {"rev-vdW-DF2": -0.51, "r²SCAN+rVV10": -0.58, "optB88-vdW": -0.41, "RPBE": -0.42, "range": "0.17 eV, 35% of their mean size (0.17 eV without RPBE)", "signs": "agree"}, "rates": {"about": "By transition-state theory, at kT/h over the highest in free energy of the top and the two sides, with no tunnelling, diffusion or count of equivalent paths. Where two fragments meet, a constant is per site, and is to be multiplied by both coverages. The adsorbate's atoms vibrate harmonically on a rigid slab, with imaginary modes and those under 50 cm⁻¹ raised to that, which understates the entropy of what is loosely bound.", "°C": [200, 300, 400], "forward": {"rev-vdW-DF2_zero_point_change_to_the_top_eV": -0.04, "rev-vdW-DF2_prefactor_over_the_top_at_300_°C_per_s": "2.6e+12", "log10_rate_constant_per_s": {"rev-vdW-DF2": [9.9, 10.4, 10.7], "r²SCAN+rVV10": [10.6, 10.9, 11.2], "optB88-vdW": [8.6, 9.3, 9.8], "RPBE": [7.9, 8.7, 9.3], "range": [2.7, 2.2, 1.9], "range_without_RPBE": [2.0, 1.6, 1.4]}}, "backward": {"rev-vdW-DF2_zero_point_change_to_the_top_eV": -0.01, "rev-vdW-DF2_prefactor_over_the_top_at_300_°C_per_s": "5.7e+11", "log10_rate_constant_per_s": {"rev-vdW-DF2": [3.6, 5.0, 6.0], "r²SCAN+rVV10": [3.5, 4.9, 5.9], "optB88-vdW": [3.2, 4.7, 5.7], "RPBE": [2.5, 4.1, 5.3], "range": [1.1, 0.9, 0.7], "range_without_RPBE": [0.4, 0.3, 0.3]}}}, "in_rev-vdW-DF2": {"apart": {"Si(CH3)3*": "Si to 1 Ir", "CH3*": "C to 1 Ir", "Si(CH3)2*": "Si to 2 Ir"}, "along_the_path": {"before": {"eV_against_the_top_on_the_structures_mesh": -0.25, "parting_Si5–C10_Å": 1.89, "bonded": "Si to 1 Ir"}, "top": {"eV_against_the_top_on_the_structures_mesh": 0.0, "parting_Si5–C10_Å": 2.04, "bonded": "Si to 2 Ir; C to 1 Ir"}, "after": {"eV_against_the_top_on_the_structures_mesh": -0.48, "parting_Si5–C10_Å": 2.96, "bonded": "Si to 2 Ir; C to 2 Ir; H to 1 Ir"}}, "at_the_top": {"bonds_to_the_slab_Å": {"Si5–Ir(s)": [2.38, 2.67], "C10–Ir(s)": [2.37]}, "own_bonds_Å": {"C1–Si5": 1.89, "Si5–C6": 1.89, "Si5–C10": 2.04}, "bader_charge_e": 0.58, "bader_charges_e": {"C1": -0.7, "Si5": 2.35, "C6": -0.7, "C10": -0.65}, "work_function_eV": {"clean": 5.75, "with_it": 4.88}, "d_band_centre_of_the_bonded_atoms_when_clean_eV": -2.13, "largest_move_of_a_slab_atom_Å": 0.16, "wavenumbers_cm-1": "115i 33i 50 104 161 170 183 202 210 238 262 319 365 577 633 658 710 736 763 796 818 1182 1220 1231 1337 1356 1383 1387 1393 1399 2744 2911 2916 2955 2985 2989 3006 3008 3047", "structure_Å": "C1 0.00 0.00 3.23; H2 -0.06 0.36 4.27; H3 -1.02 -0.09 2.83; H4 0.45 -1.00 3.23; Si5 1.07 1.17 2.21; C6 2.63 1.52 3.22; H7 3.21 2.37 2.82; H8 2.36 1.73 4.27; H9 3.29 0.63 3.20; C10 0.05 2.91 2.51; H11 0.82 3.36 3.16; H12 -0.38 3.81 2.01; H13 -0.80 2.49 3.07; Ir(s) 1.61 0.27 0.06; Ir(s) 0.23 2.66 0.16"}}, "run_times": ["a search for a fragment's poses with the learned potential PET-MAD (109 atoms): 673 s on 16 vCPUs (Intel Xeon).", "a search for a step's saddles with the learned potential PET-MAD (109 atoms): 1,911 s on 16 vCPUs (Intel Xeon).", "rev-vdW-DF2 search for a saddle and its ends in our DFT code, with the learned potential PET-MAD choosing the steps (109 atoms): 1,028 s on 16 vCPUs (AMD EPYC).", "rev-vdW-DF2 relaxation of a slab in our DFT code (96 atoms): 58 s on 16 vCPUs (AMD EPYC).", "rev-vdW-DF2 single point on a slab in our DFT code, with a search for lower electronic states, 3 runs (96 to 109 atoms): 30 to 878 s each on 16 vCPUs (AMD EPYC, Intel Xeon).", "r²SCAN+rVV10 single point on a slab in our DFT code, with a search for lower electronic states, 2 runs (96 to 109 atoms): 206 to 968 s each on 16 vCPUs (AMD EPYC, Intel Xeon).", "optB88-vdW single point on a slab in our DFT code, with a search for lower electronic states, 2 runs (96 to 109 atoms): 52 to 111 s each on 16 vCPUs (AMD EPYC, Intel Xeon).", "RPBE single point on a slab in our DFT code, with a search for lower electronic states, 2 runs (96 to 109 atoms): 39 to 86 s each on 16 vCPUs (AMD EPYC).", "searches for saddles and their ends with a learned potential, and not DFT (109 atoms): 21 s on one shared H100.", "rev-vdW-DF2 force constants of an adsorbate by finite differences in our DFT code, 3 runs (109 atoms): 646 to 1,925 s each on 16 vCPUs (AMD EPYC, Intel Xeon)."]}